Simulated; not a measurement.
{"formula": "C26H26Cu2N8O8", "space_group": "P-1", "property": "band gap", "method": {"name": "HSE06, without phonons or spin–orbit coupling", "program": "dft", "known_error": "In our tests on nine magnetic oxides of copper, HSE06's gap was always wider than the measured one, by 1.4 eV on average."}, "notes": ["The least direct gap is taken within one spin.", "HSE06's band edges were sought on its k-mesh, at points where the ground state's bands lie at or near their edges, and where its own levels pointed to a narrower gap. So a place that symmetry doesn't fix is usually taken from those bands, and is only rough.", "Excitations within a partly filled d shell can absorb light far below this gap.", "Coordinates of k are in the reciprocal axes of the conventional cell.", "The remaining notes are on the crystal's structure and ground state.", "r²SCAN binds monovalent Cu in oxides too weakly against divalent Cu and the metal, by about 0.1 eV for each Cu atom in our test against measurement. So it makes Cu₂O unstable against CuO and Cu, though the real one is stable.", "r²SCAN+rVV10 can choose the wrong magnetic order, or give one to a crystal that really has none."], "caution": "The crystal's structure or ground state is in some doubt; see the notes after the results.", "values": {"band_gap_eV": 3.91, "gap_type": "between opposite spins", "valence_top_at": "zone-boundary point k = (0.5, 0, 0)", "conduction_bottom_at": "zone-boundary point k = (0.5, 0, 0.5)", "least_direct_gap_eV": 4.02, "least_direct_gap_at": "near k = (0.17, −0.33, 0)", "sizes_of_the_largest_moments_within_atomic_spheres_μB": {"Cu": 0.73}}, "structure": {"cell": {"a": 8.608, "b": 8.541, "c": 10.17, "alpha": 70.05, "beta": 84.61, "gamma": 79.06}, "sites": [["Cu", "1a", 0, 0, 0], ["Cu", "1f", 0.5, 0, 0.5], ["C", "2i", 0.0123, 0.2557, 0.2209], ["C", "2i", 0.0316, 0.3836, 0.6345], ["C", "2i", 0.0513, 0.2603, 0.7808], ["C", "2i", 0.1003, 0.4891, 0.3883], ["C", "2i", 0.1332, 0.3728, 0.521], ["C", "2i", 0.2009, 0.878, 0.6218], ["C", "2i", 0.2677, 0.6101, 0.745], ["C", "2i", 0.2785, 0.2407, 0.5412], ["C", "2i", 0.301, 0.8364, 0.1541], ["C", "2i", 0.3309, 0.8887, 0.9297], ["C", "2i", 0.3843, 0.2339, 0.0893], ["C", "2i", 0.3974, 0.6693, 0.6709], ["C", "2i", 0.4558, 0.7787, 0.1281], ["O", "2i", 0.0414, 0.1073, 0.7962], ["O", "2i", 0.0621, 0.3129, 0.8787], ["O", "2i", 0.3172, 0.1817, 0.4397], ["O", "2i", 0.3524, 0.1928, 0.6505], ["N", "2i", 0.145, 0.7439, 0.7127], ["N", "2i", 0.2241, 0.905, 0.0292], ["N", "2i", 0.3547, 0.8378, 0.5945], ["N", "2i", 0.4722, 0.8121, 0.9859], ["H", "2i", 0.0275, 0.3866, 0.1696], ["H", "2i", 0.0217, 0.1937, 0.1423], ["H", "2i", 0.1019, 0.1916, 0.2992], ["H", "2i", 0.1292, 1.0008, 0.5826], ["H", "2i", 0.1806, 0.4812, 0.3012], ["H", "2i", 0.2411, 0.8364, 0.2519], ["H", "2i", 0.247, 0.4876, 0.8133], ["H", "2i", 0.2827, 0.2208, 0.04], ["H", "2i", 0.3116, 0.9366, 0.8189], ["H", "2i", 0.3736, 0.3646, 0.0866], ["H", "2i", 0.3893, 0.1509, 0.1977], ["H", "2i", 0.4454, 0.2721, 0.8035], ["H", "2i", 0.5164, 0.6035, 0.667]], "relaxed_in": "r²SCAN+rVV10", "starting_structure": "a measured one from the Crystallography Open Database"}, "ground_state": {"method": "r²SCAN+rVV10", "program": "dft", "energy_above_hull_meV_per_atom": 218, "band_gap_eV": 1.74, "magnetic_order": "ferromagnetic", "kind_of_order_is_decided_in_this_method": false}, "notes_on_the_results": {"notes": ["The valence top is in the majority spin, and the conduction bottom in the other.", "The remaining notes are on the crystal's structure and ground state.", "Its volume ends 6% smaller than in the measured structure from which it began. The calculation leaves out thermal and zero-point expansion.", "The magnetic order is undecided, since the lowest states are too close to rank with confidence.", "The gap depends on the order: in r²SCAN+rVV10 and on the same k-points, another state, with opposed spins and no net moment, has a gap that is 0.06 eV wider."]}, "run_times": {"this_property": ["HSE06 single point with band energies (70 atoms, 12 k-points, bands at 8 k-points, spin-polarised): 78 s on 32 vCPUs (AMD EPYC)."]}}